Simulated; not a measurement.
{"material": "amorphous Si₈₂Mg₁₈ oxynitride with 66% N", "family": "silicate glasses and oxynitrides", "design": {"base": "Si", "second": "Mg", "second_percent": 18, "third": null, "third_percent": 0, "fourth": null, "fourth_percent": 0, "nitrogen": 66}, "nominal_atomic_percent": {"Mg": 7.6, "N": 38.13, "O": 19.64, "Si": 34.62}, "method": "One cell of this glass, which learned potentials quenched from the melt and DFT then relaxed. One cell's values scatter about the glass's. Springs kept the hot anions from pairing. So fast a quench leaves more disorder than a real glass has, and the composition may really crystallise or unmix. VASP then calculated the cells in r²SCAN+rVV10 at one k-point, without spin. A cell counts as relaxed if no force is over 0.15 eV/Å. A learned potential proposes how the ions follow a strain or a field, and directions in which it slides are pinned. That can leave one cell's modulus a fifth too high. The moduli are Voigt's averages, an upper bound. Neighbours are counted within 1.32 times the cation's usual distance to its three nearest anions, and their means are over the cations. The mean bond length averages each kind of bond's median. The formation energy is from the elements' crystals and molecules, whose runs had their own cutoff and k-meshes, with no correction. The electrons' responses are plain r²SCAN's. The spectrum is of independent electrons on a finer mesh, with the empty bands raised by HSE06's shift. Tauc's line is fitted where α is 30,000 to 200,000 per cm, and no gap is given where it ends well below the cells' lowest transitions. The index is at 633 nm, from ε∞ in a finite field, with that spectrum's dispersion.", "check_against_measurements": {"summary": "Against measurements on dense films and bulk glasses of oxides and oxynitrides, this method's mean error, and its root-mean-square error in a change, were: density 1% low and 5% (45 cases); Young's modulus 18% low and 21% (29 cases); index 1% high and 3% (34 cases); dielectric constant κ 3% low and 37% (76 cases); Tauc gap 13% low and 23% (31 cases, and 1 with no value). Over amorphous materials of all sorts, they were 1% high and 2% for 50 bond lengths, and 1% high and 13% for 53 coordination numbers. No formation energy or thermal conductivity was compared.", "properties": {"density": {"bar": "met", "least_change_taken_as_resolved": "12%"}, "Young's modulus": {"bar": "missed, with an error in a change of 21% (23% among films), against a bar of 11% and 64% for predicting no change", "least_change_taken_as_resolved": "26%"}, "refractive index": {"bar": "missed, with an error in a change of 4.1% among films, against a bar of 3.5% and 19% for predicting no change", "least_change_taken_as_resolved": "7%"}, "dielectric constant κ": {"bar": "missed, with an error in a change of 37% (45% among films), against a bar of 15% and 90% for predicting no change", "least_change_taken_as_resolved": "45%"}, "Tauc gap": {"bar": "missed, with an error in a change of 23%, against a bar of 9% and 39% for predicting no change", "least_change_taken_as_resolved": "26%"}, "mean bond length": {"bar": "missed, with an error in a change of 2.7% among films, against a bar of 2% and 22% for predicting no change", "least_change_taken_as_resolved": "4%"}, "mean coordination number": {"bar": "missed, with an error in a change of 13% (15% among films), against a bar of 10% and 69% for predicting no change", "least_change_taken_as_resolved": "17%"}}}, "atoms_in_the_cell": {"Mg": 8, "N": 38, "O": 19, "Si": 34}, "density_g_per_cm3": 2.88, "youngs_modulus_gpa": 175.632, "mean_coordination": 4.024, "mean_bond_length_angstrom": 1.789, "formation_energy_ev_per_atom": -1.665, "static_dielectric_constant": 9.052, "refractive_index": 1.87, "tauc_gap_ev": 4.891, "bulk_modulus_gpa": 111.709, "shear_modulus_gpa": 70.936, "electronic_dielectric_constant": 3.413, "hse06_gap_between_levels_at_gamma_ev": 4.379, "failures": [], "structure_from_the_learned_potential": {"cubic_cell_side_angstrom": 10.474, "positions_angstrom": {"Mg": [[8.746, 2.064, 5.157], [6.454, 4.166, 3.81], [10.025, 6.854, 10.32], [3.064, 1.906, 8.17], [4.491, 6.155, 2.365], [3.878, 9.166, 3.268], [4.183, 2.595, 5.781], [5.42, 8.017, 6.178]], "N": [[3.19, 3.723, 7.201], [1.466, 6.587, 0.773], [3.354, 5.955, 8.317], [4.754, 9.983, 7.738], [2.94, 1.093, 6.157], [6.914, 4.551, 10.466], [2.068, 9.497, 1.838], [3.307, 0.53, 10.061], [9.869, 3.755, 10.008], [1.024, 1.96, 8.556], [7.662, 0.914, 3.824], [6.929, 6.735, 5.56], [8.283, 5.578, 8.137], [5.847, 6.873, 8.966], [2.902, 4.409, 2.208], [1.122, 1.695, 0.788], [10.133, 10.064, 7.733], [0.965, 9.329, 10.156], [5.906, 4.563, 7.596], [0.367, 7.428, 8.458], [3.538, 8.265, 10.035], [5.988, 1.502, 0.246], [0.171, 3.635, 2.363], [10.212, 0.647, 2.767], [0.135, 1.634, 5.829], [8.692, 9.302, 5.386], [7.882, 8.169, 7.808], [0.519, 4.872, 7.676], [8.223, 2.602, 1.597], [2.345, 9.491, 7.835], [1.803, 2.45, 3.751], [2.132, 4.036, 9.925], [9.679, 6.837, 6.005], [4.152, 5.81, 0.471], [5.797, 2.038, 6.898], [7.964, 7.217, 0.17], [5.126, 9.98, 1.646], [6.519, 6.031, 2.675]], "O": [[4.16, 5.888, 5.748], [4.569, 3.433, 4.119], [8.028, 10.334, 1.328], [3.377, 7.145, 3.629], [3.829, 8.953, 5.376], [6.568, 8.655, 3.682], [0.369, 8.42, 3.806], [1.729, 5.191, 4.46], [7.462, 3.567, 5.364], [7.669, 0.325, 7.527], [3.704, 1.812, 1.94], [8.906, 5.338, 1.591], [8.713, 7.26, 3.531], [6.597, 9.442, 9.818], [1.815, 7.007, 6.116], [1.81, 10.411, 4.239], [5.641, 3.498, 1.988], [8.458, 3.081, 7.65], [6.152, 10.032, 5.68]], "Si": [[7.3, 9.902, 4.512], [0.738, 2.009, 2.421], [6.091, 0.43, 7.097], [4.115, 3.229, 2.58], [0.82, 9.01, 8.474], [0.219, 1.143, 7.406], [6.906, 3.309, 6.9], [0.857, 9.777, 3.094], [9.381, 3.85, 1.213], [6.528, 10.294, 0.723], [6.678, 2.981, 0.785], [2.171, 4.627, 8.282], [2.03, 8.158, 0.519], [7.132, 7.973, 9.384], [1.772, 0.158, 0.434], [0.526, 6.542, 7.057], [2.586, 5.242, 0.665], [3.361, 9.962, 6.535], [7.143, 7.086, 3.895], [8.623, 9.531, 7.124], [9.44, 4.298, 8.349], [8.513, 0.998, 2.381], [4.475, 0.868, 0.873], [4.226, 6.746, 9.585], [0.895, 2.84, 9.975], [2.766, 6.396, 4.948], [1.638, 1.353, 5.073], [8.133, 6.738, 6.794], [6.71, 5.335, 8.906], [4.283, 5.039, 7.197], [1.587, 4.112, 3.292], [7.436, 5.927, 1.134], [3.625, 9.619, 9.009], [9.573, 7.954, 4.71]]}}, "structure_relaxed_by_dft": {"cubic_cell_side_angstrom": 10.461, "positions_angstrom": {"Mg": [[8.746, 2.064, 5.124], [6.438, 4.188, 3.828], [10.016, 6.838, 10.305], [3.067, 1.905, 8.181], [4.481, 6.143, 2.352], [3.895, 9.152, 3.272], [4.177, 2.577, 5.779], [5.431, 8.02, 6.143]], "N": [[3.185, 3.712, 7.192], [1.466, 6.573, 0.773], [3.352, 5.954, 8.299], [4.746, 9.964, 7.736], [2.923, 1.087, 6.172], [6.903, 4.552, 10.453], [2.06, 9.482, 1.837], [3.297, 0.536, 10.052], [9.862, 3.757, 9.994], [1.024, 1.939, 8.561], [7.626, 0.916, 3.801], [6.916, 6.709, 5.537], [8.273, 5.569, 8.122], [5.842, 6.865, 8.953], [2.905, 4.404, 2.213], [1.115, 1.696, 0.796], [10.118, 10.044, 7.725], [0.969, 9.31, 10.14], [5.899, 4.556, 7.581], [0.364, 7.405, 8.443], [3.538, 8.247, 10.042], [5.98, 1.504, 0.243], [0.175, 3.637, 2.36], [10.199, 0.643, 2.776], [0.126, 1.636, 5.835], [8.678, 9.292, 5.371], [7.863, 8.154, 7.78], [0.518, 4.861, 7.649], [8.217, 2.603, 1.592], [2.344, 9.459, 7.834], [1.796, 2.458, 3.765], [2.132, 4.029, 9.909], [9.666, 6.816, 5.979], [4.153, 5.782, 0.459], [5.781, 2.032, 6.91], [7.96, 7.216, 0.159], [5.129, 9.962, 1.637], [6.509, 6.027, 2.663]], "O": [[4.152, 5.877, 5.73], [4.569, 3.429, 4.131], [8.03, 10.321, 1.31], [3.379, 7.145, 3.614], [3.827, 8.94, 5.367], [6.526, 8.647, 3.691], [0.381, 8.403, 3.804], [1.719, 5.205, 4.451], [7.45, 3.545, 5.358], [7.668, 0.333, 7.519], [3.708, 1.802, 1.954], [8.9, 5.341, 1.58], [8.69, 7.279, 3.509], [6.593, 9.437, 9.786], [1.814, 7.018, 6.104], [1.814, 10.409, 4.239], [5.642, 3.495, 1.996], [8.442, 3.071, 7.661], [6.148, 10.022, 5.686]], "Si": [[7.284, 9.899, 4.504], [0.736, 2.008, 2.432], [6.084, 0.428, 7.109], [4.115, 3.226, 2.588], [0.813, 8.99, 8.461], [0.203, 1.145, 7.41], [6.9, 3.293, 6.898], [0.866, 9.764, 3.097], [9.372, 3.85, 1.209], [6.526, 10.281, 0.71], [6.673, 2.981, 0.784], [2.168, 4.624, 8.266], [2.03, 8.145, 0.532], [7.127, 7.965, 9.359], [1.757, 0.162, 0.432], [0.523, 6.527, 7.035], [2.582, 5.23, 0.664], [3.349, 9.941, 6.534], [7.122, 7.083, 3.878], [8.612, 9.519, 7.108], [9.433, 4.294, 8.339], [8.501, 1.0, 2.371], [4.47, 0.864, 0.874], [4.223, 6.735, 9.571], [0.895, 2.834, 9.967], [2.765, 6.404, 4.937], [1.631, 1.357, 5.084], [8.118, 6.717, 6.772], [6.701, 5.326, 8.89], [4.276, 5.031, 7.182], [1.583, 4.113, 3.292], [7.428, 5.932, 1.128], [3.617, 9.597, 9.011], [9.562, 7.946, 4.698]]}}, "run_times": ["melt and quench on the learned potential PET-MAD-S 1.6 (with VASP's single points, to correct its pressure), 5 runs (99 to 100 atoms): 4,943 to 6,001 s each on 4 vCPUs (AMD EPYC).", "r²SCAN+rVV10 relaxation in VASP, 6 runs (99 to 100 atoms): 221 to 415 s each on 16 vCPUs (AMD EPYC, Intel Xeon).", "r²SCAN response to a field in VASP, 4 runs (99 to 100 atoms): 470 to 863 s each on 16 vCPUs (AMD EPYC, Intel Xeon).", "r²SCAN+rVV10 force constants in VASP, 4 runs (99 to 100 atoms): 440 to 625 s each on 16 vCPUs (AMD EPYC, Intel Xeon).", "r²SCAN+rVV10 elastic constants in VASP, 6 runs (99 to 100 atoms): 422 to 994 s each on 16 vCPUs (AMD EPYC, Intel Xeon).", "HSE06 levels in VASP, 4 runs (99 to 100 atoms): 86 to 169 s each on 16 vCPUs (AMD EPYC, Intel Xeon).", "r²SCAN optical spectrum in VASP, 4 runs (99 to 100 atoms): 332 to 573 s each on 16 vCPUs (AMD EPYC, Intel Xeon).", "melt and quench on the learned potential PET-MAD-S 1.6 (100 atoms): 3,911 s on 4 vCPUs (Intel Xeon)."]}